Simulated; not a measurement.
{"formula": "HfZr2B6", "space_group": "P6/mmm", "property": "phonon-limited electrical resistivity", "method": {"name": "Harmonic phonons and their coupling to the electrons by linear response in PBEsol, with spin–orbit coupling, and then the Boltzmann equation, whose result our own script scales to the converged plasma energy", "program": "dft", "known_error": "In our tests on 16 heavy metals it gave 0.6 to 1.3 times the measured resistivities, and typically 0.85 times."}, "notes": ["Hf and Zr are ordered here on sites with like surroundings, over which a real sample may mix them at random. The resistivity is the ordered model's. Scattering by disorder is left out, and can far outweigh the phonons', so the disordered alloy's may be many times higher.", "The mesh of phonons stands for a supercell 14 Å wide. The electrons' smearing of 0.4 eV, with which the phonons were calculated, can hide a weak charge-density wave. For the sums over the Fermi surface, the phonons and their coupling were interpolated onto a much denser mesh.", "The resistivity that is given without an axis is the inverse of the conductivity's mean over directions, the mean free path is a mean too, and the plasma energy a root mean square.", "In our tests on 19 superconductors, which were without spin–orbit coupling, λ in PBEsol missed the value inferred from experiment by a factor of 1.4 on average.", "It's in PBEsol since we don't run r²SCAN's linear response with spin–orbit coupling."], "caution": "Some of these results are doubtful; see the notes after them.", "structure": {"cell": {"a": 5.469, "c": 3.527}, "sites": [["Hf", "1a", 0, 0, 0], ["Zr", "2c", "1/3", "2/3", 0], ["B", "6k", 0.332, 0, 0.5]], "relaxed_in": "r²SCAN", "starting_structure": "a calculated one from the Alexandria database"}, "values": {"resistivity_300K_microohm_cm": 5.0, "resistivity_by_axis_300K_microohm_cm": {"a": 4.7, "c": 5.8}, "resistivity_rise_300K_percent_per_K": 0.52, "resistivity_77K_microohm_cm": 0.29, "resistivity_of_8nm_wire_along_best_of_three_axes_300K_microohm_cm": 28, "current_weighted_mean_free_path_300K_nm": 48, "drude_lifetime_300K_fs": 50, "electronic_thermal_conductivity_by_wiedemann_franz_300K_W_per_m_K": 150, "plasma_energy_eV": 4.4, "plasma_energy_by_axis_eV": {"a": 4.5, "c": 4.3}, "root_mean_square_fermi_speed_1e6_m_per_s": 0.91, "states_of_both_spins_at_fermi_level_per_eV_per_atom": 0.09, "electron_phonon_coupling_lambda": 0.12, "transport_electron_phonon_coupling": 0.12, "phonon_energy_below_which_half_of_the_transport_coupling_lies_meV": 34, "phonon_energy_below_which_half_of_the_resistivity_at_77K_lies_meV": 25}, "ground_state": {"method": "r²SCAN", "program": "dft", "energy_above_hull_meV_per_atom": 1, "magnetic_order": "none"}, "notes_on_the_results": {"notes": ["The values aren't for the structure given, but for the one to which it relaxes again in PBEsol without spin–orbit coupling, where its volume is 1.9% smaller.", "In μΩ cm, the resistivity is 1207 times the transport coupling, λ_tr, over the square of the plasma energy in eV, times 0.72 for how fully 300 K excites the phonons, and times 0.96 for the rest: the current favours the states that scatter least, and the bands change within kT of the Fermi level. The rise with temperature and the value at 77 K are by Ziman's formula, which at 77 K lay 10 to 80% above the full Boltzmann equation in our tests.", "The wire is a square one along a, the best of three directions at right angles, whose walls scatter every electron diffusely. Wires in other directions may differ: in our two tests on cubic metals, they gave up to 7% more in NiAl, and about twice as much in ReO₃.", "The mean free path isn't scaled to the converged plasma energy, and its convergence with the mesh for the Fermi surface wasn't checked. With an eighth of the points on the mesh for the Fermi surface, the resistivity comes out 3% higher, and changes by up to 4% along single directions, and the wire's differs by 1%. The full mesh's density of states is within 3% of the converged one. The phonons' own mesh wasn't refined. At q = (0.5, 0, 0) and q = (0.5, 0, 0.5) in the reciprocal axes of the cell that is given, where a distortion would double the primitive cell, the phonons are merely interpolated, so an instability there could be missed."]}, "run_times": {"this_property": ["PBEsol single point, 2 runs (9 atoms): 5 s (175 k-points) and 12 s (1,134 k-points) on 4 vCPUs (Intel Xeon).", "PBEsol relaxation (9 atoms, 539 k-points, 5 steps): 11 s on 4 vCPUs (Intel Xeon).", "PBEsol+SOC DFPT electron–phonon coupling with its ground state, Boltzmann resistivity and Eliashberg equations (9 atoms, 288 k-points, 36-point q-mesh, 7,776-point fine k- and q-mesh): 36 min on 60 vCPUs (Intel Xeon).", "Together these used 36 vCPU-hours."]}}